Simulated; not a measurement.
{"formula": "Ca2CuFeO3Se", "space_group": "P4/nmm", "property": "band gap", "method": {"name": "HSE06, without phonons or spin–orbit coupling", "program": "dft", "known_error": "In our tests on 44 magnetic insulators of 3d metals, HSE06 missed the measured gap, mostly an edge of absorption, by 0.7 eV on average, and was usually too wide."}, "notes": ["Whether the gap is direct is judged in the zone of the magnetic cell, which is twice as large as the crystal's primitive cell and folds its bands.", "The remaining notes are on the crystal's structure and ground state.", "r²SCAN can choose the wrong magnetic order, or give one to a crystal that really has none."], "structure": {"origin_choice": 2, "cell": {"a": 3.835, "c": 15.341}, "sites": [["Ca", "2c", 0.25, 0.25, 0.199], ["Ca", "2c", 0.25, 0.25, 0.4158], ["Cu", "2a", 0.75, 0.25, 0], ["Fe", "2c", 0.25, 0.25, 0.6836], ["O", "2c", 0.25, 0.25, 0.5608], ["O", "4f", 0.75, 0.25, 0.2947], ["Se", "2c", 0.25, 0.25, 0.896]], "relaxed_in": "r²SCAN", "starting_structure": "a calculated one from the Open Quantum Materials Database"}, "values": {"band_gap_eV": 2.19, "gap_type": "direct", "least_direct_gap_eV": 2.19}, "ground_state": {"method": "r²SCAN", "program": "dft", "energy_above_hull_meV_per_atom": 11, "band_gap_eV": 0.79, "magnetic_order": "antiferromagnetic"}, "run_times": {"this_property": ["HSE06 single point with band energies (32 atoms, 18 k-points, bands at 3 k-points, spin-polarised): 8.5 min on 32 vCPUs (AMD EPYC)."]}}